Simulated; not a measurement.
{"formula": "ZrCo2", "space_group": "Fd-3m", "property": "relaxed structure and ground state", "method": {"name": "PBE", "program": "dft", "in_general": "The crystal is relaxed with density functional theory in a plane-wave PAW code, using PBE, a GGA functional, with spin. DFT starts from a learned potential's guess (PET-MAD or PET-OMat) where that lies near the starting structure, and from the starting structure too where the guess goes far. A few collinear magnetic orders are tried wherever a moment survives, and the relaxation keeps the starting symmetry unless such an order lowers it. All this is at 0 K, for perfectly ordered crystals, without zero-point energy, spin–orbit coupling, a Hubbard U or long-range dispersion forces."}, "values": {"volume_Å3_per_atom": 13.65, "density_g_per_cm3": 8.48, "formation_energy_eV_per_atom": -0.328, "band_gap_eV": 0.0, "magnetic_order": "none"}, "structure": {"origin_choice": 2, "cell": {"a": 6.894}, "sites": [["Zr", "8a", 0.125, 0.125, 0.125], ["Co", "16d", 0.5, 0.5, 0.5]], "relaxed_in": "PBE", "starting_structure": "a measured one from the Crystallography Open Database", "before_relaxation": {"space_group": "Fd-3m", "origin_choice": 2, "cell": {"a": 6.933}, "sites": [["Zr", "8a", 0.125, 0.125, 0.125], ["Co", "16d", 0.5, 0.5, 0.5]]}}, "measured": ["Measured at an unlisted temperature: a = 6.933 Å (Journal of Alloys and Compounds 356, 69, 2003; COD 1532069). The relaxed volume is 1.7% smaller."], "notes_on_the_results": {"notes": ["Relaxed ZrCo₂: space group Fd-3m, 6 atoms in the primitive cell, 13.65 Å³ per atom, 8.48 g/cm³", "Neighbours: Zr has 12 Co at 2.86 Å and 4 Zr at 2.99 Å. Co has 6 Co at 2.44 Å and 6 Zr at 2.86 Å [icosahedron].", "Formation energy: −0.328 eV per atom, from hcp Zr (space group P6_3/mmc) and ferromagnetic hcp Co (space group P6_3/mmc).", "Magnetism: no moments.", "No state is clearly lower than this one, of those found from seven collinear starts. On the structure relaxed from parallel spins, rougher runs with fewer k-points give the states these energies in meV per Co: parallel (0.3 μB on Co), −1.0; no moments, 0. With the full k-points, and relaxed only where that promised a gain, this state lies 0.2 meV per Co above parallel spins. That is within these runs' error, and here the simpler state is shown.", "Band gap (PBE): none, so it is a metal. The density of states at the Fermi level, averaged over about 0.1 eV, is 1.35 per eV per atom."]}, "run_times": {"this_calculation": ["PBE single point, 14 runs: from 3 s (6 atoms, 10×10×10 k-mesh) to 61 s (12 atoms, 256 k-points, spin-polarised, light settings) on 4 vCPUs, summing to 3.4 min.", "PBE relaxation (6 atoms, 8×8×8 k-mesh, 5 steps): 5 s on 4 vCPUs (AMD EPYC).", "PBE single point with band energies (6 atoms, 8×8×8 k-mesh, bands at 108 k-points): 4 s on 4 vCPUs (AMD EPYC).", "Together these used 14 vCPU-minutes."]}}